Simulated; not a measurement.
{"formula": "K2TeBr4", "space_group": "I4/mmm", "property": "band gap", "method": {"name": "HSE06, without phonons or spin–orbit coupling, but for the values that name the coupling", "program": "dft", "known_error": "In our tests on 150 semiconductors to which it gave 1 to 4 eV, HSE06 missed the measured gap by 0.3 eV on average, and was up to about 1 eV too narrow in ionic ones."}, "notes": ["HSE06's band edges were sought on its k-mesh, at points where the ground state's bands lie at or near their edges, and where its own levels pointed to a narrower gap. So a place that symmetry doesn't fix is usually taken from those bands, and is only rough.", "The change that spin–orbit coupling makes to the gap is from HSE06 made self-consistent with it.", "Coordinates of k are in the reciprocal axes of the conventional cell."], "values": {"band_gap_eV": 2.57, "gap_type": "indirect", "valence_top_at": "zone-boundary point k = (0, 0, 1)", "conduction_bottom_at": "near k = (0.55, 0, 0.04)", "least_direct_gap_eV": 2.69, "least_direct_gap_at": "near k = (0.61, 0, 0)", "band_gap_with_spin_orbit_eV": 2.59, "least_direct_gap_with_spin_orbit_eV": 2.7}, "structure": {"cell": {"a": 7.632, "c": 8.272}, "sites": [["K", "4d", 0, 0.5, 0.25], ["Te", "2a", 0, 0, 0], ["Br", "8h", 0.2559, 0.2559, 0]], "relaxed_in": "r²SCAN+rVV10", "starting_structure": "a calculated one from the Alexandria database"}, "ground_state": {"method": "r²SCAN+rVV10", "program": "dft", "energy_above_hull_meV_per_atom": 45, "band_gap_eV": 1.89, "band_gap_with_spin_orbit_eV": 1.9, "magnetic_order": "none"}, "run_times": {"this_property": ["HSE06 single point with band energies, 2 runs (7 atoms): 12 s (16 k-points, bands at 2 k-points) and 13 s (45 k-points, bands at 7 k-points) on 16 vCPUs (Intel Xeon).", "HSE06+SOC single point with band energies (7 atoms, 16 k-points, bands at 2 k-points): 54 s on 16 vCPUs (Intel Xeon).", "Together these used 21 vCPU-minutes."]}}